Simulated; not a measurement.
{"formula": "CaSnGeO5", "space_group": "C2/c", "property": "effective masses", "method": {"name": "r²SCAN without spin–orbit coupling or phonons, as the bare bands' conductivity masses, averaged over each edge's carriers at 300 K", "program": "The DFT code and BoltzTraP2 26.3.1", "known_error": "We have no test on bands as narrow as its holes', whose masses depend strongly on the functional, and whose real carriers often hop as small polarons, while in our tests the electrons' masses of 12 semiconductors were 8% off HSE06's."}, "notes": ["A carrier's mass is the harmonic mean over directions.", "The distance to the next band is the least at one k-point, among the states within 0.1 eV of the edge.", "The remaining notes are on the crystal's structure and ground state.", "The gap in r²SCAN is typically 20 to 30% too narrow, by our tests."], "values": {"electron_mass_mₑ": 0.37, "electron_masses_by_direction_mₑ": {"at 4° from c": 0.35, "along b": 0.37, "at 4° from the normal to the bc plane": 0.38}, "electron_density_of_states_mass_mₑ": 0.36, "effective_density_of_conduction_states_at_300_K_per_cm3": 5.4e+18, "conduction_bottom_at": "Γ", "distance_to_the_next_conduction_band_eV": 2.66, "hole_mass_mₑ": 3.7, "hole_masses_by_direction_mₑ": {"at 8° from [10−1]": 2.1, "at 13° from [101]": 4.2, "along b": 11}, "hole_density_of_states_mass_mₑ": 8.5, "effective_density_of_valence_states_at_300_K_per_cm3": 6.2e+20, "valence_top_at": "Γ", "distance_to_the_next_valence_band_eV": 0.15}, "structure": {"cell": {"a": 6.788, "b": 9.097, "c": 7.264, "beta": 113.49}, "sites": [["Ca", "4e", 0, 0.3324, 0.25], ["Sn", "4a", 0, 0, 0], ["Ge", "4e", 0, 0.6807, 0.25], ["O", "4e", 0, 0.085, 0.25], ["O", "8f", 0.1132, 0.2098, 0.6179], ["O", "8f", 0.1796, 0.4417, 0.9232]], "relaxed_in": "r²SCAN", "starting_structure": "a calculated one from the Alexandria database"}, "ground_state": {"method": "r²SCAN", "program": "dft", "energy_above_hull_meV_per_atom": 0, "magnetic_order": "none"}, "run_times": {"this_property": ["r²SCAN single point with band energies, 5 runs (16 atoms, 48 k-points): from 11 s (bands at 88 k-points) to 14 s (bands at 262 k-points) on 16 vCPUs (AMD EPYC), summing to 62 s.", "BoltzTraP2, band interpolation and Boltzmann transport (16 atoms, 3 bands, 614 irreducible k-points): 9 s on 4 vCPUs (AMD EPYC).", "Together these used 17 vCPU-minutes."]}}